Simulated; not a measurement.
{"formula": "SrCu4As2", "space_group": "R-3m", "property": "phonon-limited electrical resistivity", "method": {"name": "An attempt at harmonic phonons and their coupling to the electrons by linear response in r²SCAN, without spin–orbit coupling", "program": "dft", "known_error": "In our tests, several metals that have been made had an imaginary phonon in PBEsol, and of the 48 that didn't, three had one in r²SCAN."}, "values": {"resistivity_300K_microohm_cm": null}, "structure": {"cell": {"a": 4.159, "c": 23.598}, "sites": [["Sr", "3a", 0, 0, 0], ["Cu", "6c", 0, 0, 0.1447], ["Cu", "6c", 0, 0, 0.4412], ["As", "6c", 0, 0, 0.2476]], "relaxed_in": "r²SCAN", "starting_structure": "a measured one from the Crystallography Open Database"}, "ground_state": {"method": "r²SCAN", "program": "dft", "energy_above_hull_meV_per_atom": 28, "magnetic_order": "none"}, "notes_on_the_results": {"notes": ["No value is given. In r²SCAN it has an imaginary harmonic phonon, of 5.3i meV at q = (0, 0.5, 1) in the reciprocal axes of the cell that is given. The crystal may distort, or be held by its atoms' own motion, or the functional may be wrong. In that phonon, Cu has 87% of the atoms' mean square displacement and As 13%. That displacement is 100% in the plane of a and b. Of the mean square motion between Cu and its nearest neighbours (Cu and As), 2% is along the bonds and the rest across them."]}, "run_times": {"this_property": ["r²SCAN single point, 2 runs (7 atoms): 5 s (100 k-points) and 13 s (864 k-points) on 4 vCPUs (Intel Xeon).", "r²SCAN relaxation (7 atoms, 392 k-points, 2 steps): 15 s on 4 vCPUs (Intel Xeon Platinum 8259CL).", "r²SCAN DFPT electron–phonon coupling with its ground state, Boltzmann resistivity and Eliashberg equations, stopped early after an imaginary phonon (7 atoms, 432 k-points, 16-point q-mesh): 2.2 min on 60 vCPUs (Intel Xeon).", "Together these used 2.3 vCPU-hours."]}}